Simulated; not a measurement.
{"formula": "Y3Fe8Ni", "space_group": "R-3m", "property": "Bader charges", "method": {"name": "r²SCAN, with Bader's analysis of the density", "program": "our DFT code", "known_error": "In our tests on over 100 crystals, our DFT code's and VASP's mean charges of an element differed by 0.01 e in the median, and by about 0.3 e at most, in perchlorates, where our DFT code's match a calculation with all the electrons."}, "notes": ["Sites are numbered by element in the order of the structure's list, and are given only where an element's atoms differ by 0.05 e or more.", "A Bader charge is not an oxidation state: in a salt it's usually smaller, and in an alloy it also counts how the atoms share the space.", "Our own script averages the atoms' charges, and gives any maximum of the density on a bond between two like atoms of a non-metal or metalloid to those atoms.", "Electrons between the atoms, as in an electride, count as an atom's unless the density has a maximum there.", "The remaining notes are on the crystal's structure and ground state.", "r²SCAN puts the magnetic metals Cr, Fe and Co too low in energy beside many of their compounds, so one that has been made can seem unstable, most of all where that element is among its competing phases.", "r²SCAN can give a metal moments that are too large, or that the real one lacks, and can choose the wrong order."], "structure": {"cell": {"a": 5.136, "c": 24.579}, "sites": [["Y", "3a", 0, 0, 0], ["Y", "6c", 0, 0, 0.1419], ["Fe", "6c", 0, 0, 0.3328], ["Fe", "18h", 0.1665, 0.8335, 0.2523], ["Ni", "3b", 0, 0, 0.5]], "relaxed_in": "r²SCAN", "starting_structure": "a calculated one from the Open Quantum Materials Database"}, "values": {"mean_charges_e": {"Y": 1.51, "Fe": -0.43, "Ni": -1.05}, "charges_of_unlike_sites_e": {"Y1": 1.65, "Y2": 1.44, "Fe1": -0.34, "Fe2": -0.47}, "mean_basin_volumes_Å3": {"Y": 15.1, "Fe": 15.6, "Ni": 17.4}}, "ground_state": {"method": "r²SCAN", "program": "our DFT code", "energy_above_hull_meV_per_atom": 28, "magnetic_order": "ferromagnetic"}, "run_times": {"this_property": ["Our DFT code, r²SCAN single point with Bader charges (12 atoms, 500 k-points, spin-polarised): 27 s on 16 vCPUs (AMD EPYC)."]}}